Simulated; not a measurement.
{"formula": "CoFeP4O12", "space_group": "C2/c", "property": "a calculation that gave no result", "of": {"calculation": "a core-hole calculation", "settings": {"element": "Co", "functional": "hse06"}}, "method": {"name": "a core-hole calculation in HSE06, for the crystal as relaxed in r²SCAN+U (U = 2.3 eV on Co and 2.5 eV on Fe)", "program": "dft"}, "notes": ["The remaining notes are on the crystal's structure and ground state.", "In our tests on oxides, the gap in r²SCAN with a U missed measured ones by 0.5 eV on average, and was about as often too wide as too narrow.", "r²SCAN+U can choose the wrong magnetic order, or give one to a crystal that really has none."], "structure": {"cell": {"a": 11.861, "b": 8.359, "c": 9.96, "beta": 118.56}, "sites": [["Co", "4c", 0.25, 0.25, 0], ["Fe", "4e", 0, 0.5524, 0.25], ["P", "8f", 0.01, 0.2348, 0.4773], ["P", "8f", 0.195, 0.0065, 0.6968], ["O", "8f", 0.0344, 0.3757, 0.4069], ["O", "8f", 0.0482, 0.2561, 0.918], ["O", "8f", 0.0756, 0.1093, 0.1538], ["O", "8f", 0.142, 0.1399, 0.5658], ["O", "8f", 0.2044, 0.4168, 0.824], ["O", "8f", 0.2322, 0.0761, 0.8479]], "relaxed_in": "r²SCAN+U (U = 2.3 eV on Co and 2.5 eV on Fe)", "starting_structure": "a guess, made by putting other elements into another crystal's structure, and relaxing or resizing it with learned potentials"}, "ground_state": {"method": "r²SCAN+U", "program": "dft", "energy_above_hull_meV_per_atom": 0, "magnetic_order": "antiferromagnetic"}, "notes_on_the_results": {"notes": ["The electrons did not reach self-consistency."]}, "run_times": {"this_calculation": ["HSE06 single point (72 atoms, 6 k-points, spin-polarised): 78 min on 16 vCPUs (AMD EPYC).", "PBEsol+U DFPT permittivity and Born charges with their ground state (72 atoms, 24 k-points, 32-point k-mesh for the field's response in a reduced basis, spin-polarised): 18 min on 32 vCPUs (AMD EPYC).", "pydefect, image-charge correction: 1 s on 4 vCPUs (Intel Xeon).", "HSE06 ΔSCF core-level binding energy from a ground state and a core-hole run, with its SCF unconverged (72 atoms, 6 k-points, spin-polarised): 3.6 min on 32 vCPUs (AMD EPYC).", "Together these used 32 vCPU-hours."]}}